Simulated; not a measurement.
{"formula": "NiPtGa", "space_group": "Pnma", "property": "plasma frequency and Fermi velocity", "method": {"name": "r²SCAN", "program": "The DFT code and BoltzTraP2 26.3.1", "known_error": "In our tests on 28 metals, its plasma frequencies missed the measured ones by 13% in the median and were mostly too high, most of all in the magnets Fe and FeSn, at 1.7 and 2.6 times the measured."}, "notes": ["BoltzTraP2 interpolated the bands from 555 irreducible k-points. The sums over the Fermi surface are at 300 K, without spin–orbit coupling. The plasma frequency is Drude's, unscreened. All electrons are taken to have one mean free path λ, which isn't calculated. Correlations that make electrons heavier are left out."], "caution": "The crystal's structure or ground state is in some doubt; see the notes after the results.", "values": {"plasma_frequency_eV": 4.03, "rms_fermi_velocity_1e5_m_per_s": 4.07, "resistivity_times_mean_free_path_1e-16_ohm_m2": 13.8, "lowest_plasma_frequency_eV": 2.55, "highest_plasma_frequency_eV": 5.11, "resistivity_times_mean_free_path_along_best_axis_1e-16_ohm_m2": 10.2, "resistivity_times_mean_free_path_along_worst_axis_1e-16_ohm_m2": 29.7}, "structure": {"cell": {"a": 5.412, "b": 3.91, "c": 7.502}, "sites": [["Ni", "4c", 0.1614, 0.25, 0.0692], ["Pt", "4c", 0.0461, 0.25, 0.7186], ["Ga", "4c", 0.213, 0.25, 0.3985]], "relaxed_in": "r²SCAN", "starting_structure": "a calculated one from the Open Quantum Materials Database"}, "ground_state": {"method": "r²SCAN", "program": "dft", "energy_above_hull_meV_per_atom": 18, "magnetic_order": "none"}, "notes_on_the_results": {"notes": ["The plasma frequency is 5.11 eV along c, 3.99 along b and 2.55 along a, with a root mean square of 4.03. On their own k-mesh, these sums have 0.49 states per eV and atom at the Fermi level.", "The resistivity times λ is 10.2 × 10⁻¹⁶ Ω m² along c, 11.6 along b and 29.7 along a, with a harmonic mean of 13.8.", "The remaining notes are on the crystal's structure and ground state.", "Another structure of this formula, one from OQMD in space group C2/m, lies 7 meV per atom below the crystal."]}, "run_times": {"this_property": ["r²SCAN single point with band energies, 5 runs (12 atoms, 280 k-points): from 12 s (bands at 96 k-points) to 23 s (bands at 320 k-points) on 16 vCPUs (AMD EPYC), summing to 90 s.", "BoltzTraP2, band interpolation and Boltzmann transport, 3 runs (12 atoms, 8 bands): from 5 s (96 irreducible k-points) to 6 s (555 irreducible k-points) on 4 vCPUs (AMD EPYC), summing to 16 s.", "Together these used 25 vCPU-minutes."]}}